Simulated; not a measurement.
{"formula": "C9H5N3S", "space_group": "P-1", "property": "spin–orbit splittings at the band edges", "method": {"name": "r²SCAN with spin–orbit coupling", "program": "dft", "known_error": "In our tests on 11 semiconductors with no atom heavier than tellurium, r²SCAN's split-off energies were typically 5% under the measured ones (in Carrier and Wei, arXiv:cond-mat/0403409), while its gaps are usually too narrow, and its spin splittings have had only one test against measurement (Sakano et al., arXiv:1205.3005)."}, "notes": ["The bands, and so the gap, were made self-consistent with spin–orbit coupling, with no atom moved.", "The crystal has an inversion, which with time reversal keeps every level twofold, so no band's spins are split.", "Coordinates of k are in the reciprocal axes of the conventional cell.", "The remaining notes are on the crystal's structure and ground state.", "In a crystal of molecules, the gap in r²SCAN+rVV10 was typically 35 to 45% narrower than by G₀W₀ in our tests."], "values": {"r²SCAN_gap_without_the_coupling_eV": 2.5, "r²SCAN_gap_with_the_coupling_eV": 2.5, "valence_top_at": "near k = (−0.5, 0.08, 0.5)", "conduction_bottom_at": "zone-boundary point k = (−0.5, 0.5, 0.5)", "valence_spin_splitting_meV": 0, "valence_spin_splitting_coefficient_α_eV_Å": 0, "conduction_spin_splitting_meV": 0, "conduction_spin_splitting_coefficient_α_eV_Å": 0}, "structure": {"cell": {"a": 6.747, "b": 7.408, "c": 8.592, "alpha": 102.68, "beta": 100.8, "gamma": 107.22}, "sites": [["C", "2i", 0.0162, 0.4976, 0.1975], ["C", "2i", 0.0321, 0.9189, 0.7072], ["C", "2i", 0.054, 0.722, 0.4565], ["C", "2i", 0.1491, 0.6385, 0.3413], ["C", "2i", 0.1645, 0.8653, 0.6115], ["C", "2i", 0.1742, 0.3444, 0.582], ["C", "2i", 0.293, 0.4907, 0.7343], ["C", "2i", 0.3865, 0.9651, 0.6924], ["C", "2i", 0.4193, 0.0899, 0.8453], ["H", "2i", 0.084, 0.4291, 0.1063], ["H", "2i", 0.3231, 0.6807, 0.3684], ["H", "2i", 0.4683, 0.5449, 0.7634], ["H", "2i", 0.4291, 0.8145, 0.0649], ["H", "2i", 0.5171, 0.9429, 0.6441], ["N", "2i", 0.1845, 0.1483, 0.3368], ["N", "2i", 0.2024, 0.5671, 0.8414], ["N", "2i", 0.2878, 0.2778, 0.4808], ["S", "2i", 0.1845, 0.089, 0.8965]], "relaxed_in": "r²SCAN+rVV10", "starting_structure": "a measured one from the Crystallography Open Database"}, "ground_state": {"method": "r²SCAN+rVV10", "program": "dft", "energy_above_hull_meV_per_atom": 299, "magnetic_order": "none"}, "notes_on_the_results": {"notes": ["Without the coupling, neither edge is a threefold level that lies clear of the other bands, so no split-off energy is given.", "The remaining notes are on the crystal's structure and ground state.", "Its volume ends 6% smaller than in the measured structure from which it began. The calculation leaves out thermal and zero-point expansion."]}, "run_times": {"this_property": ["r²SCAN single point, 2 runs (36 atoms): 9 s (36 k-points) and 16 s (120 k-points) on 16 vCPUs (Intel Xeon).", "r²SCAN single point with band energies, 2 runs (36 atoms, 36 k-points): 12 s (bands at 104 k-points) and 13 s (bands at 53 k-points) on 16 vCPUs (Intel Xeon).", "r²SCAN+SOC single point with band energies (36 atoms, 36 k-points, with a search for the band edges over many further k-points): 20 s on 16 vCPUs (Intel Xeon).", "Together these used 19 vCPU-minutes."]}}